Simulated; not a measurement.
{"film": "amorphous In–Ga–Mg oxide (In:Ga:Mg = 1:1:1)", "defect": "an oxygen vacancy", "series": "Oxygen vacancies in amorphous In–Ga–Mg oxide (In:Ga:Mg = 1:1:1), from site to site", "method": "Plane-wave PAW DFT in our DFT code, at the one k-point (¼, ¼, ¼) and at the film's own fixed lattice. r²SCAN found the structures, with the middle of a smooth cutoff at 330 eV in the searches and then at 540 eV. HSE06, DD-PBE0 and HISS are single points at those structures, at 510 eV. DD-PBE0 has 1/ε∞ = 0.3 of exact exchange, by the film's calculated ε∞, and HISS is a double range-separated hybrid. An even number of electrons was relaxed without spin, and then tested for a lower magnetic state in r²SCAN, but in the hybrids only at saddles with a narrow gap. \"HSE06, relaxed\" is no single point, but has each structure converged again in HSE06. At each charge DFT relaxed starting structures about the site, and for a full shell that stayed there a learned potential proposed more. The lowest form at the site was taken, which needn't be the lowest in the cell. Where hops were searched, it then settled, step by step, into any lower minimum that it reaches with its electrons kept, either over less than 0.2 eV or, if that minimum is no hop away, by a way no higher than its lowest hop. Values are for the settled form unless they say otherwise. A vacancy lies at that O site of the perfect film which is left over when all O are matched to those by the least movement, so it can move while trapped electrons stay on some of the same metals. An ionised one often settles at another site, and its main level then includes that move. Annealing, which wasn't done, would let an ionised one find lower sites and the glass close up further about it, and so raise its levels. Where no other start held two electrons, some moved metals or an O by 1 to 3 Å to make room for them, and how fast such a form arises is unknown. A formation energy has the Fermi level at the conduction edge, counts O from ½O₂ and H from ½H₂ at rest, and has Kumagai and Oba's correction for a charge's images. A level (q/q′) is the Fermi level at which those charges tie. Levels are counted from the same method's conduction edge in the perfect cell, with its atoms at rest, so a negative one is in the gap and a positive one in the band. That edge is at Γ, from a 2×2×2 mesh. Electrons that spread over more than a quarter of the atoms are the band's, and give no value. Atoms' shares and charges, lengths and harmonic wavenumbers are r²SCAN's. A free energy adds the ideal gas and three modes for each atom that comes or goes, and no other change in the film's vibrations or edges. To see whether the glass itself had relaxed, each full shell's form was undone, with any missing O put back in the best of up to 25 holes. A form one hop away wasn't, and may include such a gain. It's the end of one of the lowest few hops, and others may end lower. A metal counts as bonded to O and to H within 2.65 and 2.45 Å for In, 2.35 and 2.2 Å for Ga and 2.65 and 2.45 Å for Mg. A bond to O is broken or made if it passes that by 0.15 Å on both sides. Coordinates are in Å from the O, the vacant site, the H or the middle of two H.", "film's_making": "The film is modelled by 6 cubic and periodic cells of 154 atoms, with no surface and no hydrogen of their own. They're fully oxidised (In at +3, Ga at +3, Mg at +2), so no cation dopes them, and they have no carriers. A learned potential cooled each from a melt, at 30 K/ps from 1,900 to 700 K, at no pressure. Its cations began mixed at random, and cells so small can't show whether they would separate. r²SCAN relaxed the cells to zero pressure, though a cube keeps a shear stress, mostly of 1 to 2 GPa, and aged them: it put a vacancy (neutral, and +2) or a proton at each O, or a hydride beside each metal atom, relaxed, undid that and relaxed again, and kept forms that were over 0.04 eV lower with no O–O or metal–metal bond. A wider search can still find lower ones. A sputtered or ALD film isn't made so, and its structure may differ.", "known_errors": "A random sample of defects was repeated, across some tens of amorphous oxides of In or Sn with various other cations. At the same structures, 34 r²SCAN levels differed in VASP by 0.03 eV, and 70 formation energies by 0.05 (root mean squares; 2 and 4% of the gap). From each method's conduction edge, 136 levels lay on average 0.53 eV higher in r²SCAN than in the RPA with G₀W₀'s edge, and 0.38 higher in HSE06 (20 and 14% of G₀W₀'s gap). DD-PBE0's and HISS's differed from the RPA's by 2 and 4% of it (root mean squares), though their gaps are 19 and 23% wider. None of those was a one-electron level, or that of a hydroxyl's own search. The following tests are of the same methods in amorphous In–Ga–Zn oxides, and not in this film. At 34 sites r²SCAN's search was repeated with twice the effort and another seed. Of their 60 forms, 49 kept their energy within 0.05 eV. Seven came out lower, by up to 0.4 eV (about 30% of r²SCAN's gap), and four higher, by up to 0.75. Forms in five compositions were relaxed again in cells eight times as large, in r²SCAN at the lower cutoff and with no new search. Some bare vacancies then gave their electrons to the band, and fell by 0.4 to 1.5 eV (30% of r²SCAN's gap or more), so the small cell can hold forms that a film wouldn't. They were all three neutral ones whose filled level lay within 0.3 eV of the conduction edge, three of 13 from there to 0.7, and seven of nine at +1 within 0.6, but none of 13 deeper forms. With electrons kept at the defect, 39 levels moved by 0.05 eV (root mean square; 4% of that gap), and 81 formation energies by 0.06, but 20 others, in which more than five atoms move over 0.5 Å, by 0.18 (15%). Where the ionised vacancy barely stays at its site, how far it settles depends on the search. ", "lab_check": "Nothing that this method gives for defects in this film has been checked against measurements. Against six measured amorphous oxides with Sn or Mg, HSE06's gaps were on average 31% too narrow, and HISS's and DD-PBE0's 12 and 15% off (root mean squares). What follows is of the same method in oxides of In, Ga and Zn alone. We found no measured thermodynamic level or formation energy of this defect in an amorphous film, so those and their trends with composition are unchecked. In crystalline ZnO, each method makes the vacancy deep, with no stable +1 charge, as is observed. Its filled level's depth there was 32% (1.0 eV) less than its absorption peak's energy in HSE06, which misses our bar of 0.8 eV, and 9 to 11% less in DD-PBE0 and HISS. With no bar set, 53 neutral vacancies' filled levels in amorphous InGaZnO₄ were compared with the mean optical depths of states in two sorts of transistor, which were put down to vacancies only by comparison with DFT. On average HSE06's were 17 and 31% too shallow, DD-PBE0's 36 and 13% too deep, and HISS's within 15%. HSE06's gap of amorphous InGaZnO₄ is 21% under measured ones, and DD-PBE0's and HISS's are 8 to 9% over.", "cell": {"atoms": "In22 Ga22 Mg22 O88", "side_Å": 12.42, "film's_density_g/cm³": 5.2}, "site": "cell 6, site 144 (InGa2Mg), an O that was chosen at random, apart from its cell's others", "that_O_in_the_perfect_film": {"its_metals_(and_how_many_O_each_has)": "Ga at 1.87 Å (5 O), Ga at 1.88 Å (4 O), Mg at 1.99 Å (4 O), In at 2.58 Å (6 O)", "Bader_charge_e": -1.4, "electron's_potential_energy_over_the_mean_at_O_eV": -0.68, "atoms_within_3.5_Å_xyz": "O 0.00 0.00 0.00; Ga 0.38 -0.50 1.76; Ga 1.42 0.86 -0.88; Mg -1.61 1.15 -0.17; In -1.75 -1.85 -0.42; O -2.42 -0.33 0.86; O -0.43 -1.70 -2.31; O 2.02 2.08 0.38; O 0.09 1.27 2.66; O 2.24 -0.49 1.94; O 2.62 -0.34 -1.56; O 0.55 -2.49 1.73; O -0.93 2.95 -0.02; O 0.82 1.87 -2.33; O -2.28 1.28 -2.00; In 0.43 3.03 1.56; Mg 1.45 -1.23 -2.90; O -0.91 -1.01 3.20"}, "cell's_gap_eV": {"r²SCAN": 1.78, "HSE06": 2.81, "DD-PBE0": 3.99, "HISS": 3.75, "HSE06, relaxed": 2.9}, "calculated_static_permittivity_in_the_correction": 12.0, "charges": [{"charge": "+2", "starting_structures": "29, of which 7 went to another place or bonding", "film's_change": {"furthest_move": "In by 1.24 Å", "move_over_0.5_Å": "2 In, 11 O, 2 Mg and 4 Ga", "bonds_broken": "4 In–O, 2 Ga–O and 5 Mg–O", "bonds_made": "4 In–O, 3 Ga–O and 4 Mg–O"}, "atoms_within_3.5_Å_xyz": "Mg -1.03 0.99 -0.86; O -1.83 -0.15 0.64; Ga 0.29 -0.61 1.84; O -0.46 -0.79 -1.89; O 0.40 -2.19 0.89; In -1.54 -2.01 -0.41; Ga 2.08 1.08 -1.20; O 1.94 1.92 0.44; O 2.55 -0.62 -1.19; O 0.08 1.13 2.65; O -0.83 2.78 -0.03; O 2.14 -0.54 2.08; O 0.79 1.87 -2.34; Mg 1.38 -1.32 -2.58; In 0.40 2.94 1.63", "formation_energy_eV": {"r²SCAN": 4.45, "HSE06": 4.49, "DD-PBE0": 5.49, "HISS": 5.41, "HSE06, relaxed": 4.54}, "of_which_the_images'_correction_in_r²SCAN_eV": 0.2, "a_lower_form_one_hop_away": {"hop": "the vacancy moves", "barrier_in_r²SCAN_eV": 1.07, "formation_energy_eV": {"r²SCAN": 3.59, "HSE06": 3.72, "DD-PBE0": 4.74, "HISS": 4.59, "HSE06, relaxed": 3.76}}}, {"charge": "+1", "starting_structures": "7, of which 1 gave electrons to the conduction band", "trapped_electrons": {"of_the_highest_filled_level": "Ga with 3 O has 21% (and gains 0.48 e), Ga with 4 O has 14% (and gains 0.25 e), Mg with 4 O has 6% (and gains 0.01 e)", "closest_of_those_metals": "Ga–Mg at 2.79 Å, against 3.13 in the perfect film"}, "film's_change": {"furthest_move": "In by 1.14 Å", "move_over_0.5_Å": "2 In, 4 O and 2 Mg", "bonds_broken": "2 In–O and 1 Mg–O", "bonds_made": "2 In–O, 1 Ga–O and 2 Mg–O"}, "trapped_electrons'_Kohn–Sham_level_eV": {"r²SCAN": -1.07, "HSE06": -1.65, "DD-PBE0": -2.71, "HISS": -2.26, "HSE06, relaxed": -1.62}, "formation_energy_eV": {"r²SCAN": 5.04, "HSE06": 4.99, "DD-PBE0": 5.55, "HISS": 5.7, "HSE06, relaxed": 5.01}, "of_which_the_images'_correction_in_r²SCAN_eV": 0.06}, {"charge": "0", "starting_structures": "35, of which 4 gave electrons to the conduction band", "trapped_electrons": {"of_the_highest_filled_level": "Ga with 3 O has 18% (and gains 0.67 e), Ga with 4 O has 18% (and gains 0.58 e)", "closest_of_those_metals": "Ga–Ga at 2.57 Å, against 3.15 in the perfect film"}, "film's_change": {"furthest_move": "In by 1.11 Å", "move_over_0.5_Å": "2 In, 4 O and 1 Mg", "bonds_broken": "2 In–O and 2 Mg–O", "bonds_made": "1 In–O, 1 Ga–O and 1 Mg–O"}, "atoms_within_3.5_Å_xyz": "Ga 0.43 -0.37 1.44; Ga 1.37 0.80 -0.65; Mg -1.32 1.06 -0.56; O -0.47 -0.91 -1.95; O -2.15 -0.24 0.64; O 0.51 -2.28 0.94; In -1.59 -1.99 -0.42; O -0.84 2.88 0.03; O 0.87 1.78 -2.25; O 2.67 -0.30 -1.38; O 0.19 1.29 2.72; O 2.10 2.13 0.46; O 2.24 -0.49 1.99; Mg 1.43 -1.16 -2.68; O -0.78 -1.07 3.08; O -2.31 1.37 -2.19", "trapped_electrons'_Kohn–Sham_level_eV": {"r²SCAN": -1.17, "HSE06": -1.82, "DD-PBE0": -2.87, "HISS": -2.41, "HSE06, relaxed": -1.85}, "formation_energy_eV": {"r²SCAN": 4.38, "HSE06": 4.06, "DD-PBE0": 4.13, "HISS": 4.4, "HSE06, relaxed": 4.06}, "a_lower_form_one_hop_away": {"hop": "the vacancy moves", "barrier_in_r²SCAN_eV": 1.99, "formation_energy_eV": {"r²SCAN": 4.25, "HSE06": 4.03, "DD-PBE0": 4.13, "HISS": 4.47, "HSE06, relaxed": 4.02}}}], "level_(+2/0)_from_the_conduction_edge_eV": {"r²SCAN": -0.03, "HSE06": -0.22, "DD-PBE0": -0.68, "HISS": -0.5, "HSE06, relaxed": -0.24}, "that_level_with_the_lower_forms_one_hop_away_eV": {"r²SCAN": 0.33, "HSE06": 0.15, "DD-PBE0": -0.3, "HISS": -0.06, "HSE06, relaxed": 0.13}, "stable_charge_at_the_conduction_edge,_before_any_hop": {"r²SCAN": "0", "HSE06": "0", "DD-PBE0": "0", "HISS": "0", "HSE06, relaxed": "0"}, "those_methods_agree_on_it": true, "levels_with_every_charge_at_the_chosen_site_eV": {"(+2/+1)": {"r²SCAN": 0.6, "HSE06": 0.49, "DD-PBE0": 0.05, "HISS": 0.29, "HSE06, relaxed": 0.47}, "(+1/0)": {"r²SCAN": -0.66, "HSE06": -0.93, "DD-PBE0": -1.42, "HISS": -1.3, "HSE06, relaxed": -0.96}}, "correlation_energy_U_there,_the_second_electron's_level_less_the_first's_eV": {"r²SCAN": -1.26, "HSE06": -1.42, "DD-PBE0": -1.48, "HISS": -1.59, "HSE06, relaxed": -1.43}, "notes": ["At charge +2, the film doesn't go back once the defect is undone, but in r²SCAN stays 0.16 eV over where it began.", "At charge 0, the film doesn't go back once the defect is undone, but in r²SCAN stays 0.14 eV over where it began.", "In r²SCAN, HSE06 and relaxed HSE06, the other charge is the stable one after that hop."], "note_on_the_runs": "A run of rough relaxations has up to four, with the time of all and the steps of the longest.", "run_times": ["rough r²SCAN relaxations of a search, in our DFT code, 46 runs (153 to 154 atoms): 50 to 2,103 s each on 4 vCPUs (AMD EPYC, Intel Xeon).", "relaxations with a learned potential, and not DFT, 2 runs (153 atoms): 7 to 8 s each on one shared H100.", "r²SCAN relaxation and single point, in our DFT code, 6 runs (153 to 154 atoms): 190 to 717 s each on 8 vCPUs (Intel Xeon).", "single points in HSE06, DD-PBE0, HISS, with the search for lower states, in our DFT code, 2 runs (153 atoms): 591 to 1,140 s each on 16 vCPUs (AMD EPYC, Intel Xeon).", "HSE06 relaxation and single point, in our DFT code, 4 runs (153 to 154 atoms): 22 to 70 s each on one H100.", "single points in HSE06, DD-PBE0, HISS, with the search for lower states, in our DFT code, 2 runs (153 to 154 atoms): 39 to 154 s each on one H100.", "the molecule O₂ in each method, in our DFT code (2 atoms): 476 s on 8 vCPUs (Intel Xeon).", "r²SCAN force constants by finite differences, in our DFT code (154 atoms): 331 s on 8 vCPUs (Intel Xeon).", "single points in r²SCAN, HSE06, DD-PBE0, HISS, with the search for lower states, in our DFT code (154 atoms): 106 s on one H100.", "single points in HSE06, with the search for lower states, in our DFT code (154 atoms): 34 s on one H100."]}